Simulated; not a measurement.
{"layers_of": "PF3", "formula": "PF3", "series": "Only the coverage changes.", "face": "IrAl(110)", "about": "Part of a network of reactions for the thermal atomic layer deposition of IrAl on itself. The slab was cut from the crystal at rev-vdW-DF2's lattice (a = 3.006 Å), and is 6.5 Å thick, with its lowest 50% of atoms held and Al and Ir outermost. In rev-vdW-DF2 it had the lowest surface energy, by only 1 to 3%, of 8 endings of 5 low-index faces that aren't polar, each in its smallest cell, at chemical potentials midway between those of the film's equilibria with its two neighbouring solids. In rev-vdW-DF2's tests of this slab with Cl, CO and an adatom, a finer k-mesh than the energies' moved an energy of adsorption by up to 0.04 eV (2.2%), a wider cell (where the site was the same) by 0.02 eV (1.0%), and more held layers by 0.08 eV (4.1%), where the percentages are of those energies' mean size.", "method": "Plane-wave PAW DFT in our DFT code. rev-vdW-DF2 made the structures and vibrations, from starts that learned potentials proposed, and r²SCAN+rVV10, optB88-vdW and RPBE are single points on those structures. optB88-vdW is close kin to rev-vdW-DF2, so their agreement shows little. RPBE has no dispersion, so it binds large fragments too weakly, to the slab and to each other. A star marks what is adsorbed. Energies are electronic, with no zero-point energy unless they say so. PET-MAD ran with D3 dispersion. The slab is Al32Ir32, with its lowest 32 atoms held, in a cell of 1.02 nm² by 22.5 Å, with a dipole correction. Its k-mesh is 2×2 shifted for structures and 3×3 for energies, which are extrapolated from a Gaussian smearing of 0.2 eV. Each energy had a search for lower electronic states. rev-vdW-DF2's also tested for a magnet, and the other methods have spin only where it found one. Each layer is the lowest that was found with every copy whole and touching the slab, and with no atom of the slab over about 1.8 Å from its site. It has to repeat with the cell, so an order that doesn't fit is missed. Copies may not come within bonding distance, of about 1.25 single bonds, except by metal, Si or B atoms, or as bare P. Nothing here tests a layer against breaking up, or against a compound of the film.", "known_errors": ["Against 9 binding energies of H, O and small molecules on Ru, Rh and Ir, derived from measurements, the mean absolute error was 0.33 eV (29% of the mean size) in rev-vdW-DF2, 0.49 (43%) in r²SCAN+rVV10, 0.33 (29%) in optB88-vdW and 0.29 (25%) in RPBE. In rev-vdW-DF2, all of them were too strong. RPBE's error is mostly that of NH₃ and two alkanes, which it binds too weakly or not at all. In rev-vdW-DF2, 7 differences between them of over 0.2 eV (0.61 on average) were 25% off, and 100% had the right sign. So rev-vdW-DF2 missed our pass mark (0.2 eV and 25%, with differences under 50% off and 85% right in sign). Trends between faces are barely tested. No measured case had a halogen, a precursor or a large ligand, or was on Mo or a compound.", "Against the 7 densest layers seen in vacuum on Ru and Rh, the mean absolute error was 0.10 of a layer (17% of the mean size) in rev-vdW-DF2, 0.14 (23%) in r²SCAN+rVV10, 0.10 (17%) in optB88-vdW and 0.08 (14%) in RPBE. Ours end where one more molecule binds by under 30 kT, partly at assumed temperatures, and Cl's and Br's were 56% and 31% too dense in rev-vdW-DF2, though slow sticking may limit the measured ones. Against 2 measured falls of binding with coverage on Ru, the mean absolute error was 0.18 eV (41% of the mean size) in rev-vdW-DF2, 0.15 (34%) in r²SCAN+rVV10, 0.18 (40%) in optB88-vdW and 0.07 (16%) in RPBE. So rev-vdW-DF2 met our pass mark (20% in the layers, and 0.2 eV and 50% in the falls). No measured case was of a large ligand, or on Mo or a compound.", "For 42 random fragments and faces, a search twice as long from another seed differed by 0.010 eV a copy on average over 216 counts (4% of their mean change with coverage), and 0.24 at worst, where no atom of the slab had moved by over 0.8 Å. Where one had, it was 0.037 eV a copy on average over 69 counts (11% of their mean change with coverage), and 0.23 at worst.", "In 54 random cases with no spin in the narrower cells, VASP's r²SCAN+rVV10 gave the changes in a copy's mean energy with coverage within 0.011 eV of this program's on average (2.4% of their mean size), and 0.05 eV at worst."], "search": "At each count the learned potential PET-MAD began 48 to 96 relaxations, of ordered and random arrangements and of changes to the lowest. Another learned potential also ranked the lowest, with short anneals. DFT relaxed up to 4 of each count, and a lower one may exist.", "reaction": "PF3(g) → PF3*", "how_to_read": "A further copy's energy is the mean for those added since the row before. Structures have z from the clean slab's highest atom. Only the last listed copy vibrates, with everything else still, and it needn't be a typical one.", "clean_face_in_rev-vdW-DF2": {"sides_Å": [[10.41, 0.0], [-3.47, 9.82]], "repeats_of_its_smallest_cell": 8, "work_function_eV": 5.22, "highest_atoms_Å": "Al 6.94 6.14 -2.25; Al 1.74 6.14 -2.25; Al 5.21 3.68 -2.25; Al 8.68 1.23 -2.25; Al 0.00 3.68 -2.25; Al 3.47 1.23 -2.25; Al 3.47 8.59 -2.25; Al -1.74 8.59 -2.25; Ir 4.34 6.14 -2.33; Ir -0.87 6.14 -2.33; Ir 2.60 3.68 -2.33; Ir 6.08 1.23 -2.33; Ir 7.81 3.68 -2.33; Ir 0.87 1.23 -2.33; Ir 0.87 8.59 -2.33; Ir 6.08 8.59 -2.33; Al 5.21 7.36 0.00; Al 0.00 7.36 0.00; Al 3.47 4.91 0.00; Al 6.94 2.45 0.00; Al -1.73 4.91 0.00; Al 1.74 2.45 0.00; Al 5.21 0.00 0.00; Al 0.00 0.00 0.00; Ir 6.08 4.91 -0.25; Ir 0.87 4.91 -0.25; Ir 4.34 2.45 -0.24; Ir 7.81 0.00 -0.24; Ir -0.87 2.45 -0.24; Ir 2.60 0.00 -0.24; Ir 2.60 7.36 -0.25; Ir -2.60 7.36 -0.25"}, "layers": [{"copies": 1, "per_nm²": 1.0, "each_further_copy_eV": {"rev-vdW-DF2": -1.98, "r²SCAN+rVV10": -2.46, "optB88-vdW": -1.92, "RPBE": -1.43, "range": "1.03 eV, 53% of their mean size (0.54 eV without RPBE)", "signs": "agree"}, "in_rev-vdW-DF2": {"copies_by_their_bonds": {"P to 1 Ir": 1}, "bonds_to_the_slab_Å": {"P–Ir": "2.17"}, "mean_bader_charge_e": 0.03, "work_function_eV": 5.26, "largest_move_of_a_slab_atom_Å": 0.22, "the_last_copy's_wavenumbers_cm-1": "21 46 47 208 209 222 356 358 505 816 819 833", "structure_Å": "F 1.39 3.59 2.91; P 0.83 4.85 2.15; F -0.54 4.95 2.92; F 1.61 5.95 2.97"}}, {"copies": 2, "per_nm²": 2.0, "each_further_copy_eV": {"rev-vdW-DF2": -2.01, "r²SCAN+rVV10": -2.53, "optB88-vdW": -1.97, "RPBE": -1.38, "range": "1.15 eV, 58% of their mean size (0.56 eV without RPBE)", "signs": "agree"}, "mean_of_all_copies_eV": {"rev-vdW-DF2": -1.99, "r²SCAN+rVV10": -2.5, "optB88-vdW": -1.95, "RPBE": -1.41}, "in_rev-vdW-DF2": {"copies_by_their_bonds": {"P to 1 Ir": 2}, "bonds_to_the_slab_Å": {"P–Ir": "2.17"}, "to_the_nearest_other_copy_Å": "2.96", "mean_bader_charge_e": 0.04, "work_function_eV": 5.29, "largest_move_of_a_slab_atom_Å": 0.22, "the_last_copy's_wavenumbers_cm-1": "38 53 63 208 209 222 355 360 505 813 817 836", "structure_Å": "F 10.97 2.19 2.89; P 9.62 2.50 2.14; F 8.70 1.54 2.98; F 9.28 3.84 2.91; F 4.64 5.16 2.89; P 6.01 4.86 2.14; F 6.92 5.83 2.98; F 6.34 3.52 2.91"}}, {"copies": 3, "per_nm²": 2.9, "each_further_copy_eV": {"rev-vdW-DF2": -1.87, "r²SCAN+rVV10": -2.34, "optB88-vdW": -1.84, "RPBE": -1.3, "range": "1.04 eV, 57% of their mean size (0.50 eV without RPBE)", "signs": "agree"}, "mean_of_all_copies_eV": {"rev-vdW-DF2": -1.95, "r²SCAN+rVV10": -2.44, "optB88-vdW": -1.91, "RPBE": -1.37}, "in_rev-vdW-DF2": {"copies_by_their_bonds": {"P to 1 Ir": 3}, "bonds_to_the_slab_Å": {"P–Ir": "2.17"}, "to_the_nearest_other_copy_Å": "3.23", "mean_bader_charge_e": 0.04, "work_function_eV": 5.23, "largest_move_of_a_slab_atom_Å": 0.23, "the_last_copy's_wavenumbers_cm-1": "26 47 49 208 210 223 355 357 504 812 820 831", "structure_Å": "F 6.68 3.65 2.93; P 6.02 4.86 2.15; F 4.63 4.84 2.90; F 6.69 6.02 2.98; F 1.37 3.56 2.91; P 0.82 4.84 2.15; F -0.56 4.93 2.91; F 1.59 5.93 2.99; F -2.24 9.98 2.93; P -0.89 9.76 2.15; F -0.44 8.44 2.90; F -0.01 10.77 2.97"}}, {"copies": 4, "per_nm²": 3.9, "each_further_copy_eV": {"rev-vdW-DF2": -1.86, "r²SCAN+rVV10": -2.33, "optB88-vdW": -1.86, "RPBE": -1.19, "range": "1.14 eV, 63% of their mean size (0.47 eV without RPBE)", "signs": "agree"}, "mean_of_all_copies_eV": {"rev-vdW-DF2": -1.93, "r²SCAN+rVV10": -2.42, "optB88-vdW": -1.9, "RPBE": -1.33}, "in_rev-vdW-DF2": {"copies_by_their_bonds": {"P to 1 Ir": 4}, "bonds_to_the_slab_Å": {"P–Ir": "2.17"}, "to_the_nearest_other_copy_Å": "3.21", "mean_bader_charge_e": 0.05, "work_function_eV": 5.19, "largest_move_of_a_slab_atom_Å": 0.22, "the_last_copy's_wavenumbers_cm-1": "33 47 54 209 210 222 356 357 504 813 814 836", "structure_Å": "F 1.36 3.57 2.91; P 0.82 4.84 2.15; F -0.57 4.94 2.91; F 1.59 5.93 2.99; F -0.37 8.47 2.91; P -0.92 9.75 2.15; F -2.30 9.84 2.91; F -0.15 10.84 2.99; F 4.64 4.92 2.91; P 6.03 4.84 2.15; F 6.79 5.94 2.99; F 6.59 3.57 2.91; F 4.83 8.48 2.91; P 4.29 9.75 2.15; F 2.91 9.85 2.91; F 5.06 10.84 2.99"}}, {"copies": 5, "per_nm²": 4.9, "each_further_copy_eV": {"rev-vdW-DF2": -0.75, "r²SCAN+rVV10": -1.47, "optB88-vdW": -0.75, "RPBE": 0.57, "range": "2.04 eV, 231% of their mean size (0.72 eV without RPBE)", "signs": "differ, but only by RPBE's"}, "mean_of_all_copies_eV": {"rev-vdW-DF2": -1.69, "r²SCAN+rVV10": -2.23, "optB88-vdW": -1.67, "RPBE": -0.95}, "in_rev-vdW-DF2": {"copies_by_their_bonds": {"P to 1 Ir": 5}, "bonds_to_the_slab_Å": {"P–Ir": "2.17 to 2.19"}, "to_the_nearest_other_copy_Å": "2.49 to 2.82", "mean_bader_charge_e": 0.03, "work_function_eV": 5.14, "largest_move_of_a_slab_atom_Å": 0.27, "structure_Å": "F 6.12 3.85 3.13; P 5.41 4.78 2.08; F 3.92 4.33 2.43; F 5.31 6.11 2.93; F 1.50 3.34 2.76; P 0.82 4.63 2.13; F -0.53 4.47 2.92; F 1.49 5.70 3.07; F -1.45 10.14 3.22; P -0.33 10.23 2.12; F 0.77 9.34 2.83; F 0.27 11.60 2.62; F 3.27 10.91 2.85; P 4.33 9.96 2.15; F 4.05 8.68 3.02; F 5.59 10.49 2.93; F -2.62 5.88 2.93; P -2.39 7.24 2.16; F -0.98 7.49 2.82; F -3.24 8.15 3.12"}}, {"copies": 6, "per_nm²": 5.9, "each_further_copy_eV": {"rev-vdW-DF2": -0.02, "r²SCAN+rVV10": -0.85, "optB88-vdW": -0.02, "RPBE": 1.51, "range": "2.36 eV, 393% of their mean size (0.83 eV without RPBE)", "signs": "differ, but only by RPBE's"}, "mean_of_all_copies_eV": {"rev-vdW-DF2": -1.41, "r²SCAN+rVV10": -2.0, "optB88-vdW": -1.39, "RPBE": -0.54}, "in_rev-vdW-DF2": {"copies_by_their_bonds": {"P to 1 Ir": 6}, "bonds_to_the_slab_Å": {"P–Ir": "2.17 to 2.19"}, "to_the_nearest_other_copy_Å": "2.35 to 2.39", "mean_bader_charge_e": 0.04, "work_function_eV": 5.07, "largest_move_of_a_slab_atom_Å": 0.26, "the_last_copy's_wavenumbers_cm-1": "124 142 184 197 213 217 382 402 517 804 847 858", "structure_Å": "F 0.61 10.08 2.85; P -0.73 9.69 2.15; F -0.82 8.31 2.89; F -1.68 10.50 3.09; F 4.47 8.32 2.51; P 3.13 7.61 2.12; F 3.39 6.28 2.94; F 2.29 8.37 3.21; F 1.70 4.22 3.08; P 0.74 5.03 2.15; F -0.59 4.64 2.87; F 0.84 6.41 2.89; F 5.33 4.14 2.70; P 4.77 2.79 2.14; F 5.85 1.87 2.83; F 3.64 2.65 3.23; F 8.05 3.04 2.84; P 9.12 2.12 2.14; F 10.26 2.24 3.22; F 8.55 0.77 2.70; F 7.04 8.44 2.94; P 7.30 7.11 2.12; F 5.96 6.40 2.52; F 8.15 6.36 3.20"}}, {"copies": 7, "per_nm²": 6.8, "each_further_copy_eV": {"rev-vdW-DF2": 2.19, "r²SCAN+rVV10": 1.51, "optB88-vdW": 2.21, "RPBE": 4.15, "range": "2.64 eV, 105% of their mean size (0.70 eV without RPBE)", "signs": "agree"}, "mean_of_all_copies_eV": {"rev-vdW-DF2": -0.9, "r²SCAN+rVV10": -1.5, "optB88-vdW": -0.88, "RPBE": 0.13}, "in_rev-vdW-DF2": {"copies_by_their_bonds": {"P to 1 Ir": 6, "P to 1 Al and 1 Ir": 1}, "bonds_to_the_slab_Å": {"P–Al": "2.96", "P–Ir": "2.19 to 2.21"}, "to_the_nearest_other_copy_Å": "2.24 to 2.37", "mean_bader_charge_e": -0.01, "work_function_eV": 4.97, "largest_move_of_a_slab_atom_Å": 0.36, "the_last_copy_is_bonded": "P to 1 Ir", "the_last_copy's_wavenumbers_cm-1": "113 158 207 215 237 257 388 391 502 763 808 831", "structure_Å": "F 0.88 4.23 3.37; P 0.38 4.99 2.09; F -1.16 4.72 2.41; F 0.49 6.39 2.78; F 3.14 3.37 2.93; P 4.47 3.19 2.12; F 4.98 4.66 2.33; F 5.29 2.62 3.34; F 6.98 5.65 2.81; P 7.54 7.02 2.29; F 6.62 7.94 3.16; F 8.73 7.06 3.31; F 0.28 8.62 2.78; P -0.65 9.73 2.20; F -1.82 9.51 3.21; F -0.01 10.87 3.07; F -0.87 2.36 3.40; P -0.34 1.93 1.98; F 1.19 2.08 2.37; F -0.42 0.37 2.30; F 2.55 7.91 3.37; P 3.02 7.11 2.11; F 4.56 7.24 2.43; F 2.84 5.71 2.81; F 7.81 -0.05 3.37; P 7.27 0.47 1.98; F 5.74 0.31 2.37; F 7.36 2.02 2.37"}}, {"copies": 8, "per_nm²": 7.8, "each_further_copy_eV": {"rev-vdW-DF2": 5.17, "r²SCAN+rVV10": 4.93, "optB88-vdW": 5.11, "RPBE": 7.27, "range": "2.34 eV, 42% of their mean size (0.24 eV without RPBE)", "signs": "agree"}, "mean_of_all_copies_eV": {"rev-vdW-DF2": -0.14, "r²SCAN+rVV10": -0.69, "optB88-vdW": -0.13, "RPBE": 1.03}, "in_rev-vdW-DF2": {"copies_by_their_bonds": {"P to 1 Ir": 6, "F to 1 Al (×2); P to 2 Al and 1 Ir": 2}, "bonds_to_the_slab_Å": {"F–Al": "1.90 to 1.95", "P–Al": "2.84 to 2.86", "P–Ir": "2.16 to 2.29"}, "to_the_nearest_other_copy_Å": "2.22 to 2.35", "mean_bader_charge_e": -0.11, "work_function_eV": 5.04, "largest_move_of_a_slab_atom_Å": 0.4, "the_last_copy_is_bonded": "P to 1 Ir", "the_last_copy's_wavenumbers_cm-1": "152 182 197 211 235 267 427 448 529 754 825 871", "structure_Å": "F 6.75 2.19 1.74; P 7.04 0.55 1.89; F 6.79 0.72 3.47; F 5.39 0.27 1.74; F 0.53 6.52 2.65; P 0.64 5.07 2.07; F 1.45 4.50 3.27; F -0.76 4.69 2.65; F 6.81 9.46 1.60; P 7.15 7.83 1.77; F 6.97 7.96 3.34; F 5.50 7.61 1.60; F 6.26 3.85 3.33; P 6.29 5.00 2.28; F 5.36 5.90 3.18; F 7.62 5.63 2.88; F -1.04 8.12 2.88; P -0.88 9.58 2.28; F -2.04 10.16 3.18; F 0.20 10.00 3.33; F 3.74 4.30 2.38; P 3.87 2.78 1.92; F 4.55 2.31 3.25; F 2.40 2.40 2.38; F 9.22 0.79 3.18; P 9.51 2.17 2.42; F 8.42 2.89 3.31; F 10.70 2.50 3.37; F 4.07 8.22 3.18; P 2.86 7.50 2.42; F 2.95 6.26 3.37; F 1.82 8.28 3.31"}}], "denser_layers": "The search stopped once further copies bound over 3.5 eV more weakly than a lone one on PET-MAD. Beyond 6 in the cell further copies are unbound against PF3(g) in every method, so those rows are forced packings. A real layer may saturate well before that.", "whether_the_methods_agree_on_further_copies": {"margin_eV": 0.05, "on_each_member's_sign": {"agree": 6, "disagree": 2}, "on_each_pair's_order": {"agree": 26, "disagree": 0, "too_close_to_tell": 2}}, "run_times": ["a search for a fragment's layers with the learned potential PET-MAD (96 atoms): 1,671 s on 16 vCPUs (AMD EPYC).", "anneals by molecular dynamics, and relaxations with a learned potential, and not DFT, 8 runs (68 to 96 atoms): 68 to 103 s each on one shared H100.", "relaxations with a learned potential, and not DFT, 8 runs (68 to 96 atoms): 1 to 2 s each on one shared H100.", "rev-vdW-DF2 relaxation of a slab in our DFT code, 28 runs (64 to 96 atoms): 18 to 212 s each on 16 vCPUs (AMD EPYC, Intel Xeon).", "rev-vdW-DF2 single point on a slab in our DFT code, with a search for lower electronic states, 10 runs (64 to 96 atoms): 18 to 370 s each on 16 vCPUs (AMD EPYC).", "r²SCAN+rVV10 single point on a slab in our DFT code, with a search for lower electronic states, 9 runs (64 to 96 atoms): 67 to 179 s each on 16 vCPUs (AMD EPYC, Intel Xeon).", "optB88-vdW single point on a slab in our DFT code, with a search for lower electronic states, 9 runs (64 to 96 atoms): 24 to 64 s each on 16 vCPUs (AMD EPYC).", "RPBE single point on a slab in our DFT code, with a search for lower electronic states, 9 runs (64 to 96 atoms): 18 to 44 s each on 16 vCPUs (AMD EPYC).", "rev-vdW-DF2 force constants of an adsorbate by finite differences in our DFT code, 8 runs (68 to 96 atoms): 270 to 375 s each on 16 vCPUs (AMD EPYC, Intel Xeon)."]}